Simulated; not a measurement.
{"material": "amorphous Hf₆₀Y₄₀ oxide", "family": "amorphous high-κ oxides", "design": {"base": "Hf", "second": "Y", "second_percent": 40, "third": null, "third_percent": 0, "fourth": null, "fourth_percent": 0, "nitrogen": 0}, "nominal_atomic_percent": {"Hf": 21.43, "O": 64.29, "Y": 14.29}, "method": "One cell of this glass, which learned potentials quenched from the melt and DFT then relaxed. One cell's values scatter about the glass's. Springs kept the hot anions from pairing. So fast a quench leaves more disorder than a real glass has, and the composition may really crystallise or unmix. VASP then calculated the cells in r²SCAN+rVV10 at one k-point, without spin. A cell counts as relaxed if no force is over 0.15 eV/Å. A learned potential proposes how the ions follow a strain or a field, and directions in which it slides are pinned. That can leave one cell's modulus a fifth too high. The moduli are Voigt's averages, an upper bound. Neighbours are counted within 1.32 times the cation's usual distance to its three nearest anions, and their means are over the cations. The mean bond length averages each kind of bond's median. The formation energy is from the elements' crystals and molecules, whose runs had their own cutoff and k-meshes, with no correction. The electrons' responses are plain r²SCAN's. The spectrum is of independent electrons on a finer mesh, with the empty bands raised by HSE06's shift. Tauc's line is fitted where α is 30,000 to 200,000 per cm, and no gap is given where it ends well below the cells' lowest transitions. The index is at 633 nm, from ε∞ in a finite field, with that spectrum's dispersion.", "check_against_measurements": {"summary": "Against measurements on dense films and bulk glasses of oxides and oxynitrides, this method's mean error, and its root-mean-square error in a change, were: density 1% low and 5% (45 cases); Young's modulus 18% low and 21% (29 cases); index 1% high and 3% (34 cases); dielectric constant κ 3% low and 37% (76 cases); Tauc gap 13% low and 23% (31 cases, and 1 with no value). Over amorphous materials of all sorts, they were 1% high and 2% for 50 bond lengths, and 1% high and 13% for 53 coordination numbers. No formation energy or thermal conductivity was compared.", "properties": {"density": {"bar": "met", "least_change_taken_as_resolved": "12%"}, "Young's modulus": {"bar": "missed, with an error in a change of 21% (23% among films), against a bar of 11% and 64% for predicting no change", "least_change_taken_as_resolved": "26%"}, "refractive index": {"bar": "missed, with an error in a change of 4.1% among films, against a bar of 3.5% and 19% for predicting no change", "least_change_taken_as_resolved": "7%"}, "dielectric constant κ": {"bar": "missed, with an error in a change of 37% (45% among films), against a bar of 15% and 90% for predicting no change", "least_change_taken_as_resolved": "57%"}, "Tauc gap": {"bar": "missed, with an error in a change of 23%, against a bar of 9% and 39% for predicting no change", "least_change_taken_as_resolved": "26%"}, "mean bond length": {"bar": "missed, with an error in a change of 2.7% among films, against a bar of 2% and 22% for predicting no change", "least_change_taken_as_resolved": "4%"}, "mean coordination number": {"bar": "missed, with an error in a change of 13% (15% among films), against a bar of 10% and 69% for predicting no change", "least_change_taken_as_resolved": "17%"}}}, "atoms_in_the_cell": {"Hf": 21, "O": 63, "Y": 14}, "density_g_per_cm3": 7.918, "mean_coordination": 6.457, "mean_bond_length_angstrom": 2.192, "formation_energy_ev_per_atom": -3.806, "failures": ["It gave no elastic constants. They came out unstable, which this method's noise can cause."], "structure_from_the_learned_potential": {"cubic_cell_side_angstrom": 10.817, "positions_angstrom": {"Hf": [[2.225, 2.036, 2.132], [4.65, 5.14, 2.459], [0.162, 2.907, 8.015], [10.423, 1.233, 4.185], [2.51, 3.987, 10.722], [8.681, 10.044, 1.25], [10.181, 4.676, 5.267], [7.407, 3.897, 3.645], [1.615, 0.09, 7.125], [7.175, 8.206, 8.915], [10.099, 0.042, 9.424], [5.533, 3.672, 9.548], [8.298, 2.01, 6.359], [6.418, 0.521, 9.196], [3.984, 8.685, 7.296], [10.225, 8.02, 6.924], [3.299, 0.273, 10.301], [7.315, 7.088, 5.748], [2.468, 3.908, 4.773], [3.295, 0.142, 4.339], [7.668, 6.279, 0.708]], "O": [[3.184, 9.193, 0.392], [6.838, 0.79, 7.181], [1.874, 5.917, 10.573], [1.015, 4.138, 6.448], [4.532, 4.751, 0.406], [9.206, 2.96, 4.577], [9.949, 10.102, 2.789], [4.204, 5.057, 8.799], [1.364, 0.472, 3.387], [1.088, 5.511, 4.336], [9.202, 6.232, 6.286], [2.708, 4.232, 2.208], [7.858, 8.344, 4.346], [6.208, 7.535, 10.601], [0.705, 2.977, 3.573], [4.383, 7.086, 1.974], [0.243, 8.086, 5.144], [8.253, 8.632, 7.075], [6.674, 5.381, 5.061], [6.669, 6.587, 7.735], [0.32, 6.897, 8.261], [9.19, 1.502, 8.296], [3.785, 5.432, 4.301], [3.241, 2.265, 3.928], [3.066, 9.12, 3.323], [5.15, 0.165, 5.005], [3.225, 6.829, 6.426], [6.92, 10.455, 2.06], [0.944, 1.124, 8.822], [0.661, 7.351, 2.056], [2.906, 1.178, 6.146], [6.842, 2.112, 10.43], [0.878, 3.212, 0.845], [6.458, 3.793, 7.78], [3.614, 2.271, 0.363], [3.243, 7.65, 8.745], [5.669, 9.466, 8.328], [9.98, 3.986, 9.326], [5.561, 8.143, 5.916], [6.755, 2.696, 5.264], [7.248, 4.667, 10.261], [5.243, 10.766, 10.782], [4.013, 0.507, 2.367], [1.72, 0.584, 0.706], [8.686, 6.986, 9.572], [9.482, 0.914, 0.341], [3.695, 3.76, 6.344], [3.054, 10.315, 8.432], [4.809, 1.785, 8.77], [10.6, 9.317, 10.762], [9.323, 3.706, 6.899], [8.577, 8.004, 1.408], [8.734, 0.468, 5.123], [7.978, 2.673, 2.161], [5.556, 3.376, 2.948], [0.212, 1.364, 6.079], [9.303, 5.426, 3.598], [10.789, 9.736, 7.769], [9.542, 5.399, 0.849], [2.604, 9.443, 5.935], [6.768, 5.522, 2.293], [8.025, 9.991, 9.752], [1.844, 3.641, 8.9]], "Y": [[4.963, 1.978, 6.471], [1.338, 9.564, 1.779], [3.989, 6.931, 10.578], [8.942, 3.067, 0.237], [2.387, 7.39, 4.498], [5.906, 1.624, 1.669], [2.146, 5.71, 8.031], [6.976, 10.041, 5.5], [9.698, 7.73, 3.371], [4.992, 5.394, 6.548], [0.464, 4.976, 2.228], [4.861, 9.271, 1.856], [10.708, 7.106, 10.531], [8.311, 5.077, 8.306]]}}, "structure_relaxed_by_dft": {"cubic_cell_side_angstrom": 10.796, "positions_angstrom": {"Hf": [[2.23, 2.033, 2.131], [4.644, 5.128, 2.458], [0.173, 2.902, 7.994], [10.389, 1.227, 4.169], [2.504, 3.975, 10.705], [8.672, 10.023, 1.238], [10.165, 4.659, 5.247], [7.395, 3.885, 3.65], [1.599, 0.082, 7.101], [7.154, 8.186, 8.9], [10.097, 0.049, 9.413], [5.523, 3.657, 9.541], [8.294, 1.997, 6.354], [6.415, 0.514, 9.179], [3.97, 8.679, 7.265], [10.202, 8.002, 6.908], [3.295, 0.287, 10.259], [7.303, 7.061, 5.733], [2.459, 3.892, 4.781], [3.276, 0.149, 4.335], [7.655, 6.266, 0.704]], "O": [[3.177, 9.179, 0.371], [6.838, 0.792, 7.176], [1.875, 5.904, 10.548], [1.012, 4.13, 6.44], [4.524, 4.735, 0.415], [9.184, 2.945, 4.566], [9.936, 10.078, 2.784], [4.207, 5.056, 8.791], [1.362, 0.478, 3.384], [1.085, 5.5, 4.33], [9.187, 6.218, 6.279], [2.704, 4.22, 2.197], [7.836, 8.32, 4.328], [6.195, 7.527, 10.595], [0.702, 2.979, 3.59], [4.355, 7.073, 1.987], [0.247, 8.075, 5.137], [8.228, 8.611, 7.056], [6.663, 5.351, 5.051], [6.654, 6.57, 7.718], [0.326, 6.901, 8.251], [9.175, 1.518, 8.309], [3.782, 5.412, 4.303], [3.251, 2.27, 3.918], [3.062, 9.117, 3.306], [5.117, 0.15, 5.042], [3.196, 6.824, 6.409], [6.908, 10.433, 2.056], [0.96, 1.121, 8.808], [0.674, 7.333, 2.054], [2.862, 1.21, 6.123], [6.837, 2.106, 10.404], [0.873, 3.201, 0.847], [6.435, 3.764, 7.766], [3.625, 2.266, 0.356], [3.26, 7.637, 8.723], [5.665, 9.455, 8.287], [9.978, 4.004, 9.3], [5.535, 8.099, 5.901], [6.745, 2.672, 5.252], [7.227, 4.658, 10.242], [5.233, 10.743, 10.761], [3.998, 0.517, 2.36], [1.719, 0.59, 0.692], [8.661, 6.968, 9.553], [9.465, 0.914, 0.349], [3.678, 3.759, 6.356], [3.05, 10.295, 8.393], [4.787, 1.757, 8.765], [10.566, 9.303, 10.749], [9.307, 3.699, 6.879], [8.583, 7.982, 1.393], [8.708, 0.454, 5.095], [7.974, 2.673, 2.151], [5.548, 3.366, 2.942], [0.176, 1.369, 6.082], [9.277, 5.418, 3.595], [10.753, 9.725, 7.759], [9.526, 5.386, 0.85], [2.58, 9.438, 5.908], [6.756, 5.518, 2.295], [8.008, 9.967, 9.736], [1.85, 3.626, 8.88]], "Y": [[4.947, 1.979, 6.47], [1.349, 9.547, 1.769], [3.984, 6.918, 10.559], [8.948, 3.063, 0.235], [2.4, 7.364, 4.46], [5.898, 1.62, 1.661], [2.145, 5.704, 8.026], [6.96, 10.013, 5.499], [9.681, 7.731, 3.363], [4.975, 5.397, 6.539], [0.468, 4.977, 2.221], [4.855, 9.26, 1.838], [10.685, 7.089, 10.508], [8.289, 5.06, 8.284]]}}, "run_times": ["melt and quench on the learned potential PET-MAD-S 1.6 (with VASP's single points, to correct its pressure), 6 runs (98 atoms): 9,287 to 13,028 s each on 4 vCPUs (AMD EPYC).", "r²SCAN+rVV10 relaxation in VASP, 6 runs (98 atoms): 363 to 1,886 s each on 16 vCPUs (AMD EPYC).", "r²SCAN response to a field in VASP, 4 runs (98 atoms): 1,903 to 3,560 s each on 16 vCPUs (AMD EPYC).", "r²SCAN+rVV10 force constants in VASP, 4 runs (98 atoms): 875 to 1,167 s each on 16 vCPUs (AMD EPYC).", "r²SCAN+rVV10 elastic constants in VASP, 4 runs (98 atoms): 1,162 to 1,519 s each on 16 vCPUs (AMD EPYC).", "HSE06 levels in VASP, 4 runs (98 atoms): 261 to 388 s each on 16 vCPUs (AMD EPYC).", "r²SCAN optical spectrum in VASP, 4 runs (98 atoms): 696 to 901 s each on 16 vCPUs (AMD EPYC, Intel Xeon).", "r²SCAN+rVV10 elastic constants in VASP, with no result, 2 runs: 1,074 to 1,345 s each on 16 vCPUs (AMD EPYC)."]}